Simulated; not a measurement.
{"formula": "MgO", "space_group": "Fm-3m", "property": "the optical frequencies, with the atoms that move in each", "method": {"name": "lattice dynamics at Γ, starting from the crystal as relaxed in LAK", "program": "VASP 6.6.1", "run_in": "LAK", "as_run": ["VASP calculated the vibrations at Γ from displacements in LAK, for the relaxed crystal."], "in_general": "The harmonic frequencies at the zone centre of the primitive cell are calculated in the ground state's own method and magnetic order, for a metal or an insulator. They leave out the longitudinal shift, anharmonicity and the rest of the zone, so they can't show that a crystal is stable. Against 15 or more crystals' measurements, r²SCAN's and HSE06's highest frequency was typically 2 or 3% off, more if soft. Our DFT code gives the force constants, or VASP the forces on displaced atoms, from which our own scripts take them. The scripts impose the crystal's symmetry and the acoustic sum rule, and find the modes."}, "notes": ["VASP calculated the vibrations at Γ from displacements in LAK, for the relaxed crystal."], "values": {"lowest_optical_vibration_at_Γ_in_cm⁻¹": 402, "highest_vibration_at_Γ_without_the_longitudinal_shift_in_cm⁻¹": 402}, "structure": {"cell": {"a": 4.202}, "sites": [["Mg", "4a", 0, 0, 0], ["O", "4b", 0.5, 0.5, 0.5]], "relaxed_in": "LAK", "starting_structure": "a measured one from the Crystallography Open Database"}, "notes_on_the_results": {"notes": ["Optical vibrations at Γ in cm⁻¹: 402 (×3). Its kinetic energy is 60% O and 40% Mg. In a polar crystal these are the transverse frequencies.", "Each element's frequency in cm⁻¹, if one of its atoms moved in every primitive cell, all in step, with the other atoms held, as a root mean square over sites and directions: Mg 253 and O 312. That leaves out the forces between an atom and its own copies, the nearest 3.0 Å away, so an atom that moved alone could be far faster. The root mean square of all the frequencies at Γ, with the three acoustic ones as zero, is 284 cm⁻¹."]}, "run_times": {"this_calculation": ["VASP, LAK forces in one displaced cell for Γ phonons, 4 runs (2 atoms, 8×8×8 k-mesh): 15 to 18 s each on 16 vCPUs, summing to 65 s."]}}